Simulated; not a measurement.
{"formula": "GaMoSbO6", "space_group": "P4_2nm", "property": "Bader charges", "method": {"name": "r²SCAN, with Bader's analysis of the density", "program": "our DFT code", "known_error": "In our tests on over 100 crystals, our DFT code's and VASP's mean charges of an element differed by 0.01 e in the median, and by about 0.3 e at most, in perchlorates, where our DFT code's match a calculation with all the electrons."}, "notes": ["A Bader charge is not an oxidation state: in a salt it's usually smaller, and in an alloy it also counts how the atoms share the space.", "Our own script averages the atoms' charges, and gives any maximum of the density on a bond between two like atoms of a non-metal or metalloid to those atoms.", "The values leave out spin–orbit coupling.", "The remaining notes are on the crystal's structure and ground state.", "r²SCAN can choose the wrong magnetic order, or give one to a crystal that really has none."], "caution": "The crystal's structure or ground state is in some doubt; see the notes after the results.", "values": {"mean_charges_e": {"Ga": 2.05, "Mo": 2.38, "Sb": 3.05, "O": -1.25}, "mean_basin_volumes_Å3": {"Ga": 7.0, "Mo": 10.4, "Sb": 9.2, "O": 12.1}}, "structure": {"cell": {"a": 4.621, "c": 9.297}, "sites": [["Ga", "2a", 0, 0, 0], ["Mo", "2a", 0, 0, 0.3324], ["Sb", "2a", 0, 0, 0.6658], ["O", "4c", 0.194, 0.194, 0.8331], ["O", "4c", 0.1958, 0.1958, 0.1629], ["O", "4c", 0.1976, 0.1976, 0.5016]], "relaxed_in": "r²SCAN", "starting_structure": "a calculated one from the Alexandria database"}, "ground_state": {"method": "r²SCAN", "program": "our DFT code", "energy_above_hull_meV_per_atom": 60, "magnetic_order": "antiferromagnetic"}, "notes_on_the_results": {"notes": ["The remaining notes are on the crystal's structure and ground state.", "In its magnetic order, a distortion strains the crystal by up to 0.6% and shifts atoms by up to 0.02 Å, which is averaged out in the structure that is given.", "Without a U, the gap in r²SCAN of a compound with moments on an open d shell can be several times too narrow."]}, "run_times": {"this_property": ["Our DFT code, r²SCAN single point with Bader charges (36 atoms, 96 k-points, spin-polarised): 1.7 min on 16 vCPUs (AMD EPYC)."]}}